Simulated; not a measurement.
{"formula": "Pd2PtCu5", "space_group": "I4/mmm", "property": "orbital make-up of the electronic states", "method": {"name": "r²SCAN, with Löwdin's projections of the states", "program": "our DFT code", "known_error": "In our tests on 61 crystals, our DFT code and VASP agreed within 0.05 eV on a centre and 1 point on a share nine times in ten, but another choice of orbitals often changes a share by 10 to 60% of itself, and typically moves a centre by 0.1 eV, or by 0.3 for an early metal's d and 0.7 for a metal's p."}, "notes": ["Our DFT code projects the states on free atoms' orbitals, made orthogonal by Löwdin's method, and our own script averages over energy, so counts and shares are approximate.", "A shell's centre is the mean energy of the middle 80% of its filled states, over all its element's atoms, and its marks are the means around their 10% and 90% points. Its count includes its share of the bonds, so a formally empty shell has one too.", "Energies are from the Fermi level, and states are counted down to −12 eV. A shell may have gaps between its marks, so its centre is a mean and needn't be a level. Weight in a distant band can pull a mark far out, and the centre too.", "Densities of states are of both spins, and are converged to about 5%, except beside narrow peaks and in dips. Those at the Fermi level are averaged over about 0.1 eV, so beside a steep edge they take in its tail.", "These states are calculated without spin–orbit coupling, which would split Pt 5d."], "caution": "Some of these results are doubtful; see the notes after them.", "structure": {"cell": {"a": 5.913, "c": 5.897}, "sites": [["Pd", "4c", 0, 0.5, 0], ["Pt", "2a", 0, 0, 0], ["Cu", "2b", 0, 0, 0.5], ["Cu", "8f", 0.25, 0.25, 0.25]], "relaxed_in": "r²SCAN", "starting_structure": "a calculated one from the Alexandria database"}, "values": {"filled_shells": {"Pd 4d": {"electrons_per_atom": 9.5, "centre_eV": -2.79, "lower_mark_eV": -4.9, "upper_mark_eV": -0.8}, "Pt 5d": {"electrons_per_atom": 9.2, "centre_eV": -3.13, "lower_mark_eV": -5.2, "upper_mark_eV": -0.8}, "Cu 3d": {"electrons_per_atom": 9.8, "centre_eV": -2.32, "lower_mark_eV": -4.1, "upper_mark_eV": -1.1}}, "states_at_the_fermi_level_per_eV_per_atom": 0.25, "mean_states_per_eV_per_atom_in_ranges_from_the_fermi_level": {"−1.5 to 0 eV": 1.71, "−0.3 to 0 eV": 0.39, "0 to 0.3 eV": 0.21, "0 to 1.5 eV": 0.28}, "shares_at_the_fermi_level_percent": {"Cu 3d": 29, "Pd 4d": 18, "Pt 5d": 12, "the rest": 40}, "states_at_the_fermi_level_per_eV_per_atom_of_its_element": {"Pd 4d": 0.18, "Pt 5d": 0.24, "Cu 3d": 0.12}}, "ground_state": {"method": "r²SCAN", "program": "our DFT code", "energy_above_hull_meV_per_atom": 16, "magnetic_order": "none"}, "notes_on_the_results": {"notes": ["Within 1.5 eV of the Fermi level the density of states, per eV and atom and averaged over about 0.1 eV, is highest (4.22) at the lower end of that range. Within 1.5 eV of the Fermi level it is lowest (0.21) at +0.10 eV.", "The rest of the states lies in shells that aren't named, such as most elements' outer s, or in no orbital, as between the atoms. At the Fermi level it is so large that the named shells are a poor description. Most metals' empty p shells aren't projected on, so their neighbours' counts and shares take in part of that weight.", "The remaining notes are on the crystal's structure and ground state.", "Another structure of this formula, one from Alexandria in space group I4/mmm too but with its atoms arranged differently, lies 6 meV per atom below the crystal."]}, "run_times": {"this_property": ["Our DFT code, r²SCAN single point with density of states (8 atoms, 9×9×9 k-mesh, 16×16×16 k-mesh for the density of states): 21 s on 16 vCPUs (Intel Xeon)."]}}